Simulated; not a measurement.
{"formula": "Pd6AuIn", "space_group": "P-6m2", "property": "band gap", "method": {"name": "HSE06, without phonons or spin–orbit coupling", "program": "dft", "known_error": "In our tests HSE06 closed several narrow gaps, of up to 0.3 eV, and an optical one of 0.75 eV. A zero can also be false where the real crystal has a lower symmetry."}, "caution": "The crystal's structure or ground state is in some doubt; see the notes after the results.", "values": {"band_gap_eV": 0.0, "band_gap_with_spin_orbit_eV": null}, "structure": {"cell": {"a": 5.609, "c": 4.632}, "sites": [["Pd", "3j", 0.5013, 0.4987, 0], ["Pd", "3k", 0.833, 0.167, 0.5], ["Au", "1a", 0, 0, 0], ["In", "1d", "1/3", "2/3", 0.5]], "relaxed_in": "r²SCAN", "starting_structure": "a calculated one from the Alexandria database"}, "ground_state": {"method": "r²SCAN", "program": "dft", "energy_above_hull_meV_per_atom": 24, "band_gap_eV": 0.0, "band_gap_with_spin_orbit_eV": 0.0, "magnetic_order": "none"}, "notes_on_the_results": {"notes": ["HSE06 with spin–orbit coupling wasn't run, since so plain a metal would have no gap with it either.", "The remaining notes are on the crystal's structure and ground state.", "Another structure of this formula, one built by analogy with a form of Pd₆AuCd, in space group C2/m, lies 24 meV per atom below the crystal."]}, "run_times": {"this_property": ["HSE06 single point with band energies (8 atoms, 150 k-points, bands at 10 k-points): 39 s on 16 vCPUs (AMD EPYC)."]}}